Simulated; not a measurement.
{"formula": "Cs2PoO3", "space_group": "P321", "property": "electric field gradients and quadrupole couplings", "method": {"name": "r²SCAN+rVV10", "program": "dft", "known_error": "In our tests on 74 crystals, 83 quadrupole couplings of various elements lay typically 10% from the measured ones, and within 25% four times in five, though small ones can be far off."}, "notes": ["The gradients are for atoms at rest. Vzz is the tensor's principal value of largest size. A coupling is the size of eQVzz/h, for the isotope's tabulated quadrupole moment Q (Stone, IAEA, INDC(NDS)-0833, 2021). A site's number counts its element's sites in the structure's order.", "Spin–orbit coupling is left out, which can move the gradients at and beside Po. In our tests it moved some heavy elements' by next to nothing, and Bi's in Bi₂Se₃ by over half.", "We haven't compared a gradient at Po with measurement, so the known error doesn't cover it.", "The remaining notes are on the crystal's structure and ground state.", "Nearly all the compounds of Po from which the hull is built are copies of like elements' compounds, so a missing competing phase is likelier than usual."], "caution": "The crystal's structure or ground state is in some doubt; see the notes after the results.", "values": {"sites": {"Cs1": {"Vzz_1e21_V_per_m2": -5.27, "asymmetry": 0.0, "isotope": "133Cs", "quadrupole_coupling_size_MHz": 0.437, "highest_NQR_line_MHz": 0.094}, "Cs2": {"Vzz_1e21_V_per_m2": -7.37, "asymmetry": 0.0, "isotope": "133Cs", "quadrupole_coupling_size_MHz": 0.611, "highest_NQR_line_MHz": 0.131}, "Cs3": {"Vzz_1e21_V_per_m2": 0.69, "asymmetry": 0.0, "isotope": "133Cs", "quadrupole_coupling_size_MHz": 0.058, "highest_NQR_line_MHz": 0.012}, "Po": {"Vzz_1e21_V_per_m2": -62.9, "asymmetry": 0.0}, "O": {"Vzz_1e21_V_per_m2": 11.4, "asymmetry": 0.1, "Vzz_axis": "towards a neighbouring Po", "isotope": "17O", "quadrupole_coupling_size_MHz": 7.03, "highest_NQR_line_MHz": 2.11}}}, "structure": {"cell": {"a": 6.795, "c": 7.779}, "sites": [["Cs", "1a", 0, 0, 0], ["Cs", "1b", 0, 0, 0.5], ["Cs", "2d", "1/3", "2/3", 0.1156], ["Po", "2d", "1/3", "2/3", 0.6367], ["O", "6g", 0.1121, 0.3875, 0.757]], "relaxed_in": "r²SCAN+rVV10", "starting_structure": "a guess, made by putting other elements into another crystal's structure, with its cell estimated from like compounds, by learned potentials and a fit to DFT's volumes"}, "ground_state": {"method": "r²SCAN+rVV10", "program": "dft", "energy_above_hull_meV_per_atom": 0, "magnetic_order": "none"}, "notes_on_the_results": {"notes": ["Among the atoms of O, Vzz lies along 6 different directions.", "By Löwdin's projections, O's p orbital along the axis of Vzz holds 1.42 electrons, and the two across it 1.76 each on average. These counts move charge from anions to cations, so they compare only between sites with like neighbours, and to about 0.03 electron. In our tests such counts followed large changes of a gradient, but not always those of about 10%.", "The remaining notes are on the crystal's structure and ground state.", "Spin–orbit coupling narrows the gap in r²SCAN+rVV10 little, if at all. In our tests on such compounds of Pb, Bi or Po, that gap was typically 20 to 30% narrower than HSE06's, which may itself be too wide."]}, "run_times": {"this_property": ["r²SCAN+rVV10 single point with electric field gradients (12 atoms, 144 k-points): 30 s on 4 vCPUs (Intel Xeon).", "r²SCAN+rVV10 single point (12 atoms, 144 k-points): 44 s on 4 vCPUs (Intel Xeon).", "Together these used 4.9 vCPU-minutes."]}}